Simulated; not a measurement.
{"material": "amorphous Zn₀.₈Tm₀.₂O₀.₉₄N₀.₁ on GaN", "family": "amorphous insulators on GaN and silicon carbide", "design": {"channel": "GaN", "host": "Zn", "guest": "Tm", "share": 0.2, "nitrogen": 0.1}, "what": "one cell of amorphous Zn₀.₈Tm₀.₂O₀.₉₄N₀.₁", "formula": "Tm13Zn52N7O61", "method": "Quenched from the melt with the learned potential PET-MAD, which also gave the vibrations, and relaxed with its cell in r²SCAN (our DFT code). The gap with vibrations is from one snapshot, so its difference from the gap at rest is noisy. A gap is at Γ. It passes over one filled level for every 20 anions, and up to as many empty ones that are spread over fewer than ten atoms. The optical permittivity is from r²SCAN in VASP.", "check_against_measurements": {"summary": "Barriers for holes were compared with 18 photoemission values from three groups, mostly of simple oxides on GaN. A change of insulator within one group's values was 0.63 eV off, against 1.03 eV for predicting no change, but among the metal oxides alone it was hardly better than predicting no change. Barriers for electrons failed the same check (1.6 eV off, no better than no change), and oxynitrides, the interface's own dipole and the other properties are unchecked.", "properties": {"barrier for holes": {"bar": "missed, with an error in a change of 0.63 eV, where 0.5 was allowed and predicting no change gives 1.03", "least_change_taken_as_resolved": "0.65 eV"}}, "failed": {"barrier for electrons": "an error in a change of 1.63 eV, against a bar of 0.50 and 1.60 for predicting no change"}}, "known_limit": "Against 12 measured cases on GaN and SiC, ten of this method's conduction edges were within about 0.8 eV, as often high as low. MgO's was about 3 eV too low, and that of an oxide of Al and Ti 1.5 eV too high. So a change in the barrier for electrons between insulators was no better than predicting none. Where our DFT code holds a lanthanide's 4f shell in the core, it uses pslibrary's PAW files with an added f projector. That projector was set by agreement with VASP, so a repeat in VASP isn't wholly independent.", "caveats": ["The learned potential treated Tm as Lu. DFT has Tm with its 4f shell in the core, so the edges leave out any 4f levels.", "By our own rule, a cell is partly crystallised if its cations' strongest Bragg peak is over half a perfect crystal's. Glassy ones have 0.15 to 0.4 of it, and some lie between.", "The hybrid's gaps of these glasses can miss those of real films by about 2 eV either way. Silica's is 9.9 eV against a measured 8.9 (Afanas'ev and Stesmans, 2000), and MgO's barriers on GaN are 2.3 eV for holes and 0.1 for electrons, against a measured 1.2 and 2.8 (Supardan and colleagues, 2019)."], "quench_ps": 15.9, "partly_crystallised": false, "density_g_cm3": 6.531, "optical_permittivity_zz": 4.422, "gap_ev": {"r2scan": 1.595, "hse06": 2.651, "dielectric_dependent_pbe0": 3.163, "dielectric_dependent_pbe0_with_vibrations": 3.035}, "cations": {"Tm": {"anions_around": 6.077, "median_bond_angstrom": 2.234}, "Zn": {"anions_around": 3.865, "median_bond_angstrom": 1.994}}, "largest_force_left_ev_angstrom": 0.037, "structure_from_learned_potential": {"lattice_angstrom": [[11.928, 0.0, 0.0], [0.0, 11.928, 0.0], [0.0, 0.0, 11.928]], "sites_fractional": [["Zn", 0.892, 0.2758, 0.978], ["O", 0.9147, 0.5302, 0.7206], ["Zn", 0.0045, 0.6045, 0.6007], ["Zn", 0.633, 0.1811, 0.9141], ["O", 0.3321, 0.9937, 0.7294], ["Zn", 0.2982, 0.3169, 0.2047], ["Tm", 0.2415, 0.5895, 0.7411], ["O", 0.3393, 0.4322, 0.7064], ["O", 0.1047, 0.8255, 0.1115], ["O", 0.1815, 0.7922, 0.4028], ["O", 0.3875, 0.1897, 0.2506], ["Zn", 0.5728, 0.236, 0.5945], ["Zn", 0.3486, 0.1791, 0.4118], ["O", 0.1137, 0.6982, 0.8351], ["N", 0.1568, 0.3378, 0.1243], ["O", 0.2983, 0.5613, 0.9926], ["Zn", 0.9098, 0.038, 0.3929], ["Zn", 0.3624, 0.3383, 0.5808], ["Zn", 0.1045, 0.1825, 0.4896], ["O", 0.6597, 0.8235, 0.4543], ["Zn", 0.8338, 0.5223, 0.0745], ["Zn", 0.4248, 0.8151, 0.1783], ["Zn", 0.6534, 0.4169, 0.9451], ["O", 0.5576, 0.9295, 0.6649], ["O", 0.7754, 0.0275, 0.3126], ["Zn", 0.5641, 0.5072, 0.176], ["Tm", 0.1974, 0.717, 0.9989], ["Zn", 0.2364, 0.9893, 0.8568], ["O", 0.6396, 0.6, 0.8216], ["Zn", 0.5259, 0.229, 0.1543], ["Zn", 0.6339, 0.9428, 0.0468], ["Zn", 0.6663, 0.8971, 0.3068], ["Zn", 0.2903, 0.9162, 0.4271], ["N", 0.4934, 0.1989, 0.0031], ["Zn", 0.0275, 0.7963, 0.4454], ["O", 0.6361, 0.2344, 0.2614], ["O", 0.4203, 0.6627, 0.7803], ["O", 0.9625, 0.0964, 0.5267], ["O", 0.5703, 0.6267, 0.5878], ["N", 0.4738, 0.9496, 0.0912], ["Zn", 0.6476, 0.1251, 0.3774], ["O", 0.9153, 0.2862, 0.6406], ["O", 0.8356, 0.0059, 0.7372], ["O", 0.8069, 0.64, 0.1826], ["O", 0.5345, 0.0059, 0.3576], ["O", 0.93, 0.4313, 0.9826], ["O", 0.9606, 0.1536, 0.8903], ["O", 0.1724, 0.5636, 0.5818], ["Tm", 0.8515, 0.0435, 0.1489], ["Zn", 0.1529, 0.7329, 0.2515], ["O", 0.6993, 0.441, 0.6693], ["O", 0.0484, 0.6228, 0.0538], ["Zn", 0.1988, 0.3343, 0.7541], ["Zn", 0.4374, 0.4469, 0.3796], ["Zn", 0.0515, 0.0215, 0.9467], ["O", 0.8449, 0.6735, 0.9595], ["Tm", 0.5154, 0.6868, 0.4238], ["Tm", 0.181, 0.4794, 0.4219], ["Zn", 0.8348, 0.022, 0.8971], ["N", 0.6796, 0.1327, 0.534], ["O", 0.7262, 0.0722, 0.0039], ["Zn", 0.4541, 0.5888, 0.9397], ["O", 0.2366, 0.7626, 0.6537], ["Zn", 0.4538, 0.8524, 0.9583], ["N", 0.2147, 0.0594, 0.0028], ["O", 0.5651, 0.6312, 0.0578], ["Tm", 0.9929, 0.1245, 0.7108], ["Tm", 0.6797, 0.4681, 0.4915], ["O", 0.5506, 0.7676, 0.2639], ["O", 0.0853, 0.9712, 0.7809], ["O", 0.7467, 0.8688, 0.1463], ["Tm", 0.9048, 0.5923, 0.3293], ["Tm", 0.9864, 0.57, 0.8821], ["O", 0.0039, 0.5172, 0.4601], ["Zn", 0.1941, 0.9531, 0.121], ["Zn", 0.3458, 0.8238, 0.7447], ["N", 0.9752, 0.7741, 0.5919], ["O", 0.4075, 0.8224, 0.483], ["O", 0.757, 0.7559, 0.6916], ["O", 0.3015, 0.7214, 0.1587], ["O", 0.8903, 0.2235, 0.1461], ["O", 0.9288, 0.942, 0.0138], ["Zn", 0.6894, 0.0406, 0.6675], ["Zn", 0.8779, 0.8646, 0.68], ["O", 0.7528, 0.3041, 0.8846], ["Zn", 0.2718, 0.7001, 0.5077], ["O", 0.7986, 0.3472, 0.4209], ["Zn", 0.6675, 0.7151, 0.1694], ["Tm", 0.5839, 0.7574, 0.7271], ["N", 0.2294, 0.0717, 0.4566], ["Zn", 0.3892, 0.0766, 0.0201], ["Zn", 0.1813, 0.212, 0.0264], ["Zn", 0.2031, 0.4294, 0.9731], ["Zn", 0.4155, 0.3114, 0.9232], ["Zn", 0.0682, 0.4883, 0.1418], ["O", 0.581, 0.5198, 0.3427], ["O", 0.4116, 0.4383, 0.2022], ["Tm", 0.9255, 0.7691, 0.1017], ["Tm", 0.522, 0.4967, 0.7093], ["O", 0.2808, 0.9562, 0.2553], ["Zn", 0.3139, 0.5633, 0.1778], ["Zn", 0.4293, 0.0276, 0.2383], ["Zn", 0.264, 0.0906, 0.6174], ["O", 0.786, 0.6045, 0.4558], ["O", 0.0692, 0.3048, 0.3912], ["O", 0.9301, 0.4428, 0.2271], ["Zn", 0.8227, 0.3685, 0.7461], ["Zn", 0.5363, 0.9273, 0.5024], ["Zn", 0.0276, 0.2906, 0.2289], ["O", 0.521, 0.3859, 0.5492], ["Zn", 0.7685, 0.5919, 0.7227], ["O", 0.1642, 0.558, 0.261], ["O", 0.9787, 0.7507, 0.2958], ["O", 0.602, 0.8306, 0.9036], ["O", 0.1319, 0.4661, 0.8278], ["O", 0.007, 0.0392, 0.259], ["Zn", 0.687, 0.693, 0.9475], ["O", 0.3107, 0.3457, 0.4225], ["O", 0.5051, 0.4373, 0.8876], ["O", 0.4089, 0.1768, 0.5828], ["Tm", 0.7786, 0.3329, 0.2363], ["O", 0.151, 0.2084, 0.6611], ["O", 0.3056, 0.839, 0.9065], ["Zn", 0.1474, 0.0359, 0.3223], ["Zn", 0.9484, 0.3711, 0.4902], ["Zn", 0.4713, 0.0663, 0.7186], ["O", 0.2609, 0.2888, 0.9003], ["O", 0.3536, 0.5873, 0.4197], ["Zn", 0.8147, 0.2092, 0.5388], ["Zn", 0.0927, 0.8147, 0.7129], ["O", 0.5942, 0.1549, 0.7574], ["O", 0.6925, 0.4275, 0.1049], ["Zn", 0.7739, 0.7431, 0.5278]]}, "structure_after_r2scan": {"lattice_angstrom": [[12.016, 0.051, -0.024], [0.051, 11.977, 0.174], [-0.024, 0.174, 11.786]], "sites_fractional": [["Zn", 0.8913, 0.2778, 0.9756], ["O", 0.9124, 0.5282, 0.7189], ["Zn", 0.0037, 0.6036, 0.5991], ["Zn", 0.6328, 0.1891, 0.9144], ["O", 0.3358, 0.9913, 0.7326], ["Zn", 0.2993, 0.3185, 0.2092], ["Tm", 0.2419, 0.5899, 0.7424], ["O", 0.3375, 0.4314, 0.7039], ["O", 0.1037, 0.8252, 0.1094], ["O", 0.179, 0.7961, 0.4017], ["O", 0.3892, 0.1884, 0.2509], ["Zn", 0.5734, 0.2357, 0.5964], ["Zn", 0.3511, 0.1763, 0.4126], ["O", 0.1124, 0.6968, 0.8329], ["N", 0.1578, 0.3367, 0.1264], ["O", 0.2949, 0.5611, 0.9912], ["Zn", 0.9104, 0.038, 0.3958], ["Zn", 0.3638, 0.3354, 0.5819], ["Zn", 0.1075, 0.18, 0.4869], ["O", 0.6617, 0.8198, 0.4552], ["Zn", 0.8344, 0.5262, 0.0724], ["Zn", 0.4226, 0.8147, 0.1781], ["Zn", 0.6585, 0.4363, 0.933], ["O", 0.5612, 0.9298, 0.6633], ["O", 0.7771, 0.0278, 0.3149], ["Zn", 0.5642, 0.5076, 0.1737], ["Tm", 0.1942, 0.7162, 0.9988], ["Zn", 0.2358, 0.986, 0.8583], ["O", 0.6448, 0.5902, 0.8294], ["Zn", 0.5259, 0.2291, 0.1522], ["Zn", 0.632, 0.947, 0.0477], ["Zn", 0.669, 0.8971, 0.3065], ["Zn", 0.2918, 0.9152, 0.4318], ["N", 0.492, 0.1982, 0.0009], ["Zn", 0.0252, 0.7984, 0.4409], ["O", 0.6364, 0.238, 0.2593], ["O", 0.4219, 0.6637, 0.7791], ["O", 0.9642, 0.0989, 0.5269], ["O", 0.5713, 0.6274, 0.5914], ["N", 0.4722, 0.949, 0.0877], ["Zn", 0.6484, 0.1247, 0.3759], ["O", 0.9145, 0.2851, 0.6402], ["O", 0.837, 0.004, 0.7375], ["O", 0.8023, 0.6406, 0.1831], ["O", 0.5382, 0.0058, 0.3549], ["O", 0.929, 0.432, 0.9819], ["O", 0.9576, 0.1533, 0.891], ["O", 0.1708, 0.5683, 0.5817], ["Tm", 0.8525, 0.0434, 0.1498], ["Zn", 0.1529, 0.7309, 0.2526], ["O", 0.696, 0.4398, 0.6708], ["O", 0.0444, 0.624, 0.0535], ["Zn", 0.1968, 0.3347, 0.7543], ["Zn", 0.4379, 0.4476, 0.3807], ["Zn", 0.0515, 0.0219, 0.9512], ["O", 0.8446, 0.6749, 0.9589], ["Tm", 0.5157, 0.686, 0.4255], ["Tm", 0.1825, 0.4784, 0.4242], ["Zn", 0.833, 0.0252, 0.8976], ["N", 0.6806, 0.1362, 0.5332], ["O", 0.7256, 0.0745, 0.0045], ["Zn", 0.4507, 0.5894, 0.9415], ["O", 0.2347, 0.7652, 0.6521], ["Zn", 0.4551, 0.8497, 0.9574], ["N", 0.2124, 0.0584, 0.0031], ["O", 0.5593, 0.6369, 0.0587], ["Tm", 0.9945, 0.1231, 0.7112], ["Tm", 0.6809, 0.465, 0.49], ["O", 0.5498, 0.7703, 0.2645], ["O", 0.0864, 0.9695, 0.7818], ["O", 0.7457, 0.871, 0.1495], ["Tm", 0.901, 0.5887, 0.3308], ["Tm", 0.9852, 0.5705, 0.8798], ["O", 0.006, 0.5148, 0.4607], ["Zn", 0.1987, 0.9465, 0.1227], ["Zn", 0.3439, 0.8221, 0.7444], ["N", 0.9677, 0.7741, 0.5884], ["O", 0.4099, 0.8208, 0.4848], ["O", 0.7571, 0.7524, 0.695], ["O", 0.3007, 0.7217, 0.1593], ["O", 0.8912, 0.223, 0.1463], ["O", 0.9273, 0.9422, 0.0148], ["Zn", 0.6911, 0.0398, 0.6673], ["Zn", 0.8757, 0.8614, 0.6859], ["O", 0.75, 0.3095, 0.8851], ["Zn", 0.27, 0.6995, 0.5069], ["O", 0.8016, 0.3505, 0.4174], ["Zn", 0.6647, 0.7171, 0.1709], ["Tm", 0.5846, 0.7577, 0.7256], ["N", 0.2304, 0.0698, 0.4582], ["Zn", 0.3876, 0.0778, 0.0159], ["Zn", 0.1821, 0.2104, 0.0305], ["Zn", 0.2028, 0.4276, 0.9747], ["Zn", 0.4143, 0.3145, 0.922], ["Zn", 0.0689, 0.4882, 0.1423], ["O", 0.5801, 0.5224, 0.3425], ["O", 0.4127, 0.4393, 0.2033], ["Tm", 0.9246, 0.769, 0.1015], ["Tm", 0.5192, 0.4953, 0.7082], ["O", 0.2837, 0.9569, 0.2578], ["Zn", 0.3148, 0.5636, 0.177], ["Zn", 0.4303, 0.0272, 0.236], ["Zn", 0.2652, 0.0908, 0.6203], ["O", 0.7861, 0.603, 0.463], ["O", 0.0705, 0.3064, 0.392], ["O", 0.9298, 0.4434, 0.2247], ["Zn", 0.823, 0.3671, 0.7441], ["Zn", 0.539, 0.9249, 0.5005], ["Zn", 0.0269, 0.2923, 0.2288], ["O", 0.5201, 0.3863, 0.549], ["Zn", 0.7657, 0.5882, 0.7178], ["O", 0.1664, 0.5574, 0.2602], ["O", 0.9784, 0.7446, 0.2931], ["O", 0.6019, 0.8295, 0.9013], ["O", 0.1309, 0.4669, 0.8273], ["O", 0.0074, 0.0353, 0.2612], ["Zn", 0.687, 0.6931, 0.9487], ["O", 0.3116, 0.3443, 0.4205], ["O", 0.5013, 0.4405, 0.8894], ["O", 0.4098, 0.1755, 0.5821], ["Tm", 0.779, 0.3336, 0.2305], ["O", 0.1522, 0.208, 0.6632], ["O", 0.3059, 0.8357, 0.9081], ["Zn", 0.1481, 0.0326, 0.3232], ["Zn", 0.9508, 0.3693, 0.4914], ["Zn", 0.4741, 0.0626, 0.7191], ["O", 0.2605, 0.2889, 0.9026], ["O", 0.354, 0.5867, 0.4233], ["Zn", 0.8154, 0.2094, 0.5371], ["Zn", 0.0905, 0.8153, 0.7089], ["O", 0.5941, 0.1528, 0.7576], ["O", 0.6927, 0.4345, 0.0994], ["Zn", 0.7844, 0.7461, 0.5271]]}, "run_times": ["r²SCAN and HSE06 on the channel's crystal in our DFT code (4 atoms): 11 s on 16 vCPUs (Intel Xeon).", "melt, quench and vibrations of the glass with PET-MAD, 6 runs (133 atoms): 1,304 to 1,911 s each on 4 vCPUs (Intel Xeon).", "r²SCAN relaxation of the glass in our DFT code, 6 runs (133 atoms): 238 to 992 s each on 16 vCPUs (AMD EPYC, Intel Xeon).", "levels of the glass in our DFT code, once with HSE06 and twice with dielectric-dependent PBE0, 6 runs (133 atoms): 801 to 1,155 s each on 16 vCPUs (Intel Xeon).", "melt and quench of the insulator on the channel with PET-MAD, 10 runs (310 atoms): 680 to 1,289 s each on 16 vCPUs (AMD EPYC, Intel Xeon).", "r²SCAN relaxation of the stack in our DFT code, 10 runs (400 atoms): 416 to 862 s each on 16 vCPUs (AMD EPYC, Intel Xeon)."]}